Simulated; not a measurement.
{"formula": "NaLiCdF4", "space_group": "Imma", "property": "refractive index and optical absorption", "method": {"name": "r²SCAN by independent particles, moved to HSE06's gap, without excitons, local fields, phonons or spin–orbit coupling", "program": "dft", "known_error": "In our tests on 54 crystals with direct gaps over 1.2 eV, it missed the refractive index measured below the gap by 3% on average, while Abbe numbers were about a quarter too high, and absorption near the edge was often only half the measured."}, "notes": ["The onsets rest on HSE06's gap, which is too narrow in such halides, and leave out excitons, which lower a real edge and so take back part of that error. In our tests on five, that gap lay from 1.5 eV under the measured edge of absorption to 0.3 above it.", "The remaining notes are on the crystal's structure and ground state.", "The gap of a halide in r²SCAN is typically 25 to 35% too narrow, by our tests."], "structure": {"cell": {"a": 6.233, "b": 6.558, "c": 8.955}, "sites": [["Na", "4c", 0.25, 0.25, 0.25], ["Li", "4e", 0, 0.25, 0.6371], ["Cd", "4a", 0, 0, 0], ["F", "8h", 0, 0.0016, 0.7553], ["F", "8i", 0.2479, 0.25, 0.9962]], "relaxed_in": "r²SCAN", "starting_structure": "a calculated one from the Alexandria database"}, "values": {"refractive_index_at_long_wavelengths": 1.43, "electronic_permittivity": 2.04, "refractive_index_at_589_nm": 1.44, "refractive_index_at_589_nm_by_polarisation": {"along a": 1.43, "along b": 1.44, "along c": 1.44}, "birefringence_at_long_wavelengths": 0.013, "birefringence_at_589_nm": 0.014, "abbe_number": 75, "onset_of_direct_absorption_at_1_per_μm_eV": 6.9, "onset_above_band_gap_eV": 0.66, "onset_of_direct_absorption_at_10_per_μm_eV": 7.52, "direct_absorption_at_589_nm_per_μm": 0, "efficiency_of_an_ideal_solar_cell_0.5_μm_thick_by_direct_absorption_percent": 0.0}, "ground_state": {"method": "r²SCAN", "program": "dft", "energy_above_hull_meV_per_atom": 68, "magnetic_order": "none"}, "notes_on_the_results": {"notes": ["Every transition is moved up by 1.39 eV, which makes the least direct gap 6.24 eV, as in HSE06. That is also its band gap.", "The transition across r²SCAN's least direct gap, at Γ, is forbidden or nearly so: its Kane energy 2|p|²/m is under 0.01 eV. The first transition at that point whose mean Kane energy is 1 eV or more lies 1.00 eV higher.", "Direct absorption that is under 1 per μm, but can still matter in a thick piece, begins at the least direct gap of 6.24 eV.", "Some polarisation reaches 1 per μm at 6.88 eV, and at 7.22 eV all of them do, a spread of 0.34 eV. By axis, it is first reached at 6.88 eV along a, 6.98 eV along b and 7.22 eV along c.", "Up to 13 eV, the mean ε₂, smoothed by 0.1 eV, has peaks of 1.1 at 9.2 eV and 1.3 at 12.4 eV."]}, "run_times": {"this_property": ["HSE06 single point with band energies (14 atoms, 3×3×3 k-mesh, bands at 5 k-points): 17 s on 16 vCPUs (Intel Xeon).", "r²SCAN single point with independent-particle optics (14 atoms, 108 k-points, 54-point k-mesh for the optics, 101 bands, k·p interpolation between the k-points): 52 s on 4 vCPUs (Intel Xeon).", "r²SCAN single point with independent-particle optics (14 atoms, 108 k-points, 1 k-point for the optics, 27 empty bands): 18 s on 4 vCPUs (Intel Xeon).", "Together these used 9.2 vCPU-minutes."]}}